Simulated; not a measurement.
{"formula": "LaScMoO6", "space_group": "P312", "property": "elastic stiffness", "method": {"name": "r²SCAN, from the stresses under strains of about 1% with the atoms relaxed, at 0 K", "program": "dft", "known_error": "In our tests of r²SCAN on semiconductors and insulators without moments, the bulk modulus was typically 6% from the measured one (167 crystals), and the shear modulus 4%, mostly too high (57)."}, "notes": ["The constants are the independent ones, in Voigt's notation, with x along a and y in the plane of a and b.", "The first three moduli are a polycrystal's, as Hill's means of Reuss's and Voigt's bounds, and they give the sound speeds and the Debye temperature. The hydrostatic bulk modulus is a single crystal's, in the limit of zero pressure. The minimum conductivity is Cahill's estimate of what vibrations alone would carry in the same solid fully disordered, at high temperature, and isn't the crystal's.", "An elastically stable crystal can still have unstable vibrations.", "The remaining notes are on the crystal's structure and ground state.", "The gap in r²SCAN is typically 20 to 30% too narrow, by our tests."], "structure": {"cell": {"a": 5.301, "c": 5.112}, "sites": [["La", "1a", 0, 0, 0], ["Sc", "1d", "1/3", "2/3", 0.5], ["Mo", "1f", "2/3", "1/3", 0.5], ["O", "6l", 0.3808, 0.0236, 0.7123]], "relaxed_in": "r²SCAN", "starting_structure": "a calculated one from the Alexandria database"}, "values": {"bulk_modulus_GPa": 137, "shear_modulus_GPa": 51.0, "young_modulus_GPa": 136, "poisson_ratio": 0.33, "elastically_stable": true, "elastic_constants_GPa": {"C11": 251, "C12": 132, "C13": 91.9, "C33": 154, "C44": 49.5, "C15": -19.1}, "density_g_per_cm3": 5.02, "hydrostatic_bulk_modulus_GPa": 130, "bulk_modulus_bounds_GPa": [130, 143], "shear_modulus_bounds_GPa": [47.6, 54.4], "universal_anisotropy_index": 0.81, "bulk_over_shear_modulus": 2.68, "young_moduli_along_x_y_z_GPa": [151, 151, 110], "linear_compressibilities_along_x_y_z_per_TPa": [1.48, 1.48, 4.72], "longitudinal_sound_speed_km_per_s": 6.39, "transverse_sound_speed_km_per_s": 3.19, "mean_sound_speed_km_per_s": 3.58, "debye_temperature_K": 444, "minimum_lattice_thermal_conductivity_W_per_m_K": 1.2}, "ground_state": {"method": "r²SCAN", "program": "dft", "energy_above_hull_meV_per_atom": 66, "magnetic_order": "none"}, "run_times": {"this_property": ["r²SCAN relaxation in a fixed cell for the elastic constants, 4 runs (9 atoms, 150 k-points): from 16 s (6 steps) to 21 s (7 steps) on 16 vCPUs (AMD EPYC), summing to 71 s.", "r²SCAN relaxation in a fixed cell for the elastic constants (9 atoms, 150 k-points, 2 steps): 13 s on 4 vCPUs (AMD EPYC).", "Together these used 20 vCPU-minutes."]}}